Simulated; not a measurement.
{"formula": "Ca2LaNbO6", "space_group": "R3", "property": "lattice thermal conductivity", "of": {"temperature_K": 600}, "method": {"name": "the phonons' Boltzmann equation with three-phonon, four-phonon and isotope scattering, and wave-like tunnelling between branches, on forces from r²SCAN", "program": "The DFT code, phono3py 4.13 and FourPhonon 1.3, with our own scripts for the force constants", "known_error": "In our test of r²SCAN near 300 K on 7 crystals with such strongly damped phonons, it was typically a factor of 1.4 from the measured value, and mostly too low."}, "notes": ["The crystal is taken as perfectly ordered, and any mixing of its elements on one kind of site, as in a solid solution, would usually lower the conductivity, and greatly if their masses differ widely.", "The conductivity is a mean over directions, for the perfect lattice as it is at 0 K, whether or not that survives to this temperature.", "The force constants were fitted to the forces in 142 randomly displaced supercells, with Born charges found by perturbation theory with r²SCAN.", "The strongest bonds set the cubic forces' share, which says little of a loosely held atom.", "The carriers' medians are weighted by the heat that each mode carries, and that of the free path needn't be the product of the other two. These medians follow whichever modes still carry the heat, so more scattering can raise them.", "Branches are counted from the lowest at each wavevector.", "The phonons' mesh has 1,089 wavevectors, and a listed mode's share of the heat is that of all its equivalent wavevectors together. The modes nearest Γ also stand for the longer waves that the mesh misses, so their shares, and those of the lowest frequencies, depend on the mesh.", "Tunnelling between branches is in the conductivity, and is left out of the shares of the heat and of the medians.", "An element's sites are numbered in the order in which the structure lists them.", "Wavevectors q are in the reciprocal axes of the conventional cell.", "The remaining notes are on the crystal's structure and ground state.", "The crystal lies 60 meV per atom above another structure of this formula, one built by analogy with a form of Ca₂NdNbO₆, in space group Pc.", "In a wide-gap oxide of Ti, V, Nb, Ta, Mo or W, the gap in r²SCAN is typically 0 to 15% below the measured edge of absorption, by our tests."], "caution": "Some of these results are doubtful; see the notes after them.", "structure": {"cell": {"a": 5.771, "c": 14.967}, "sites": [["Ca", "3a", 0, 0, 0], ["Ca", "3a", 0, 0, 0.4956], ["La", "3a", 0, 0, 0.2241], ["Nb", "3a", 0, 0, 0.71], ["O", "9b", 0.0163, 0.3926, 0.4383], ["O", "9b", 0.066, 0.6712, 0.2839]], "relaxed_in": "r²SCAN", "starting_structure": "a calculated one from the Alexandria database"}, "values": {"conductivity_W_per_m_K": 2.0, "conductivity_by_axis_W_per_m_K": {"a": 2.1, "b": 2.1, "c": 1.7}, "isotopically_pure_conductivity_W_per_m_K": 2.0, "conductivity_in_100_nm_grains_W_per_m_K": 1.6, "conductivity_by_axis_within_one_100_nm_grain_W_per_m_K": {"a": 1.7, "b": 1.7, "c": 1.4}, "frequency_below_which_heat_is_carried_in_100_nm_grains_cm-1": {"50%": 56, "90%": 230}, "percent_of_heat_by_the_lowest_three_branches_in_100_nm_grains": 79, "lattice_thermal_diffusivity_mm2_per_s": 0.72, "isochoric_heat_capacity_MJ_per_m3_K": 2.72, "heat_carriers": {"median_free_path_nm": 22, "median_speed_km_per_s": 3.1, "median_lifetime_ps": 4.6, "percent_of_heat_capacity_that_carries_half_the_heat": 0.33}, "frequency_below_which_heat_is_carried_cm-1": {"50%": 48, "90%": 184}, "percent_of_heat_by_frequency_cm-1": {"0 to 50": 53, "50 to 100": 32, "100 to 150": 4, "150 to 200": 3, "200 to 250": 2, "250 to 300": 1, "300 to 350": 1, "over 350": 5}, "percent_of_heat_by_branch": {"1": 24, "2": 32, "3": 28, "4": 1, "5": 2, "6": 1, "7 to 30": 11}, "modes_that_carry_the_most_heat": [{"branch": 3, "at": "q = (1/11, 0, 0)", "equivalent_wavevectors": 6, "frequency_cm-1": 41, "speed_km_per_s": 6.6, "lifetime_ps": 13, "percent_of_heat": 10.1}, {"branch": 2, "at": "q = (1/11, 0, 0)", "equivalent_wavevectors": 6, "frequency_cm-1": 23, "speed_km_per_s": 3.8, "lifetime_ps": 25, "percent_of_heat": 6.5}, {"branch": 3, "at": "q = (0, 0, 1/3)", "equivalent_wavevectors": 2, "frequency_cm-1": 41, "speed_km_per_s": 5.3, "lifetime_ps": 16, "percent_of_heat": 3.8}, {"branch": 1, "at": "q = (1/11, 0, 0)", "equivalent_wavevectors": 6, "frequency_cm-1": 17, "speed_km_per_s": 2.9, "lifetime_ps": 24, "percent_of_heat": 3.6}, {"branch": 2, "at": "q = (0, 1/11, 1/3)", "equivalent_wavevectors": 6, "frequency_cm-1": 33, "speed_km_per_s": 3.6, "lifetime_ps": 14, "percent_of_heat": 3.3}, {"branch": 2, "at": "q = (1/11, 0, 1/3)", "equivalent_wavevectors": 6, "frequency_cm-1": 31, "speed_km_per_s": 3.2, "lifetime_ps": 15, "percent_of_heat": 2.9}, {"branch": 3, "at": "q = (1/11, 0, 1/3)", "equivalent_wavevectors": 6, "frequency_cm-1": 58, "speed_km_per_s": 5.8, "lifetime_ps": 4.4, "percent_of_heat": 2.9}, {"branch": 1, "at": "q = (0, 1/11, 1/3)", "equivalent_wavevectors": 6, "frequency_cm-1": 29, "speed_km_per_s": 3.1, "lifetime_ps": 15, "percent_of_heat": 2.8}], "heat_capacity_weighted_anharmonic_linewidth_percent_of_frequency": 6.4, "cubic_forces_at_classical_thermal_displacements_percent_of_harmonic": 24, "four_phonon_percent_of_heat_carrying_phonons_scattering": 7, "tunnelling_percent_of_conductivity": 30}, "ground_state": {"method": "r²SCAN", "program": "dft", "energy_above_hull_meV_per_atom": 60, "magnetic_order": "none"}, "notes_on_the_results": {"notes": ["The conductivity would be 6% higher without four-phonon scattering, and unchanged in the relaxation-time approximation.", "Our own correction for the longest sound waves, which phono3py's mesh samples poorly, gives 12% of the conductivity.", "The grains' walls are taken to scatter every phonon. The conductivity in grains includes 0.58 W/(m K) of tunnelling, which was calculated again with the walls' scattering added to the modes' widths. The values by axis within one grain include tunnelling.", "Tunnelling isn't calculated again for the mean values without four-phonon scattering and with one isotope of each element, but is held at 0.58 W/(m K).", "By the fitted force constants, the lowest optical mode at Γ is 132 cm⁻¹, moving the atoms mostly along c, with 54% of its kinetic energy on La, 23% on O (14% on O2), 13% on Nb and 11% on Ca; and the lowest mode of the waves that double the cell, at q = (1/2, 0, 1/2), is 42 cm⁻¹, with 43% of its kinetic energy on La, 34% on O (22% on O2 and 12% on O1) and 14% on Ca. A mode can be low because its atoms are heavy, so these shares needn't show which atom is held most loosely.", "At 600 K its phonons are strongly damped. Heat then also shifts their frequencies, which is left out, and can change the value by a third or more.", "A separate calculation of its harmonic spectrum, by frozen waves, found no imaginary mode at its own wavevectors."]}, "run_times": {"this_property": ["Drawing of randomly displaced supercells: 2 s on 4 vCPUs (AMD EPYC).", "r²SCAN single point, 132 runs: from 8 s (30 atoms, 6 k-points) to 33 s (40 atoms, 12 k-points) on 4 vCPUs (AMD EPYC), summing to 43 min.", "r²SCAN single point, 14 runs (50 atoms): from 8 s to 10 s (both of those: 2×2×2 k-mesh) on 16 vCPUs (AMD EPYC), summing to 2.1 min.", "r²SCAN DFPT permittivity and Born charges with their ground state (10 atoms, 4×4×4 k-mesh, further k-points of its own for the field's response): 9 s on 16 vCPUs (AMD EPYC).", "phono3py and FourPhonon, phonon Boltzmann transport with three-phonon scattering and randomly sampled four-phonon processes, after a fit of force constants to given forces (10 atoms, 1,089 three-phonon q-points): 4.7 min on 16 vCPUs (AMD EPYC).", "Together these used 4.7 vCPU-hours."]}}